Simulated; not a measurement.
{"formula": "Zr3NbPd12", "space_group": "P4/mmm", "property": "electric field gradients and quadrupole couplings", "method": {"name": "r²SCAN", "program": "our DFT code", "known_error": "In our tests on 74 crystals, none a known magnet or with a U, 83 quadrupole couplings lay typically 10% from the measured ones, but small ones can be far off, and in four salts with nearly degenerate d orbitals Fe's Mössbauer splittings were mostly 1.6 to 3 times too large."}, "notes": ["The gradients are for atoms at rest. Vzz is the tensor's principal value of largest size. A coupling is the size of eQVzz/h, for the isotope's tabulated quadrupole moment Q (Stone, IAEA, INDC(NDS)-0833, 2021). A site's number counts its element's sites in the structure's order.", "The gradients are those of the magnetic state, whose order, uneven filling of the orbitals or slight distortion can give a site a gradient or an asymmetry that the structure's symmetry forbids. Where it makes a site's atoms differ, the largest is given. An NQR line leaves out the hyperfine field of that order, which would split it.", "The remaining notes are on the crystal's structure and ground state.", "r²SCAN can give a metal moments that are too large, or that the real one lacks, and can choose the wrong order."], "caution": "Some of these results are doubtful; see the notes after them.", "values": {"sites": {"Zr1": {"Vzz_1e21_V_per_m2": -0.44, "asymmetry": 0.0, "isotope": "91Zr", "quadrupole_coupling_size_MHz": 1.89, "highest_NQR_line_MHz": 0.568}, "Zr2": {"Vzz_1e21_V_per_m2": -0.35, "asymmetry": 0.0, "isotope": "91Zr", "quadrupole_coupling_size_MHz": 1.49, "highest_NQR_line_MHz": 0.447}, "Nb": {"Vzz_1e21_V_per_m2": -0.65, "asymmetry": 0.0, "Vzz_axis": "along c", "isotope": "93Nb", "quadrupole_coupling_size_MHz": 5.03, "highest_NQR_line_MHz": 0.838}, "Pd1": {"Vzz_1e21_V_per_m2": -9.46, "asymmetry": 0.0, "isotope": "105Pd", "quadrupole_coupling_size_MHz": 151, "highest_NQR_line_MHz": 45.3}, "Pd2": {"Vzz_1e21_V_per_m2": -4.85, "asymmetry": 0.0, "isotope": "105Pd", "quadrupole_coupling_size_MHz": 77.4, "highest_NQR_line_MHz": 23.2}, "Pd3": {"Vzz_1e21_V_per_m2": -9.7, "asymmetry": 0.0, "isotope": "105Pd", "quadrupole_coupling_size_MHz": 155, "highest_NQR_line_MHz": 46.4}, "Pd4": {"Vzz_1e21_V_per_m2": -8.98, "asymmetry": 0.09, "isotope": "105Pd", "quadrupole_coupling_size_MHz": 143, "highest_NQR_line_MHz": 42.9}, "Pd5": {"Vzz_1e21_V_per_m2": -7.4, "asymmetry": 0.09, "isotope": "105Pd", "quadrupole_coupling_size_MHz": 118, "highest_NQR_line_MHz": 35.4}}}, "structure": {"cell": {"a": 3.987, "c": 15.949}, "sites": [["Zr", "1a", 0, 0, 0], ["Zr", "2g", 0, 0, 0.2518], ["Nb", "1b", 0, 0, 0.5], ["Pd", "1c", 0.5, 0.5, 0], ["Pd", "1d", 0.5, 0.5, 0.5], ["Pd", "2h", 0.5, 0.5, 0.2509], ["Pd", "4i", 0, 0.5, 0.1254], ["Pd", "4i", 0, 0.5, 0.3763]], "relaxed_in": "r²SCAN", "starting_structure": "a calculated one from the Alexandria database"}, "ground_state": {"method": "r²SCAN", "program": "our DFT code", "energy_above_hull_meV_per_atom": 62, "magnetic_order": "ferromagnetic", "kind_of_order_is_decided_in_this_method": false}, "notes_on_the_results": {"notes": ["At Nb, a coarser mesh of k-points changes the gradient by 11%.", "By Löwdin's projections, Nb's d orbitals hold 4.10 electrons, and dxy + dx²−y² − (dxz + dyz)/2 − dz² is −0.07, with z along the axis of Vzz. These counts move charge from anions to cations, so they compare only between sites with like neighbours, and to about 0.03 electron. A positive imbalance makes Vzz more positive, but uneven p orbitals, which aren't counted, often outweigh it.", "The gradient at Pd1, Pd2, Pd3, Pd4 and Pd5 is what is left of large parts that cancel. In our repeats of gradients over 0.3 × 10²¹ V/m² that passed our other checks, our DFT code's and VASP's sizes differed by over a quarter at 3 of 36 sites of Pd and 12 of 55 of Pt.", "At Zr1, Zr2, Pd1, Pd2, Pd3, Pd4 and Pd5, a coarser mesh of k-points may change the gradient by up to a quarter, or by 0.04 × 10²¹ V/m² where it is small.", "The remaining notes are on the crystal's structure and ground state.", "The magnetic order is undecided, since the lowest states are too close to rank with confidence."]}, "run_times": {"this_property": ["Our DFT code, r²SCAN single point with electric field gradients, 2 runs (16 atoms, spin-polarised): 47 s (324 k-points) and 99 s (726 k-points) on 16 vCPUs (Intel Xeon).", "Our DFT code, r²SCAN single point (16 atoms, 864 k-points, spin-polarised): 2.8 min on 16 vCPUs (Intel Xeon).", "Together these used 83 vCPU-minutes."]}}